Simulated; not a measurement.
{"formula": "YMg2Rh4Sn", "space_group": "R-3m", "property": "orbital make-up of the electronic states", "method": {"name": "r²SCAN, with Löwdin's projections of the states", "program": "our DFT code", "known_error": "In our tests on 61 crystals, our DFT code and VASP agreed within 0.05 eV on a centre and 1 point on a share nine times in ten, but another choice of orbitals often changes a share by 10 to 60% of itself, and typically moves a centre by 0.1 eV, or by 0.3 for an early metal's d and 0.7 for a metal's p."}, "notes": ["Our DFT code projects the states on free atoms' orbitals, made orthogonal by Löwdin's method, and our own script averages over energy, so counts and shares are approximate.", "A shell's centre is the mean energy of the middle 80% of its filled states, over all its element's atoms, and its marks are the means around their 10% and 90% points. Its count includes its share of the bonds, so a formally empty shell has one too.", "Energies are from the Fermi level, and states are counted down to −12 eV, or −17 for Y 4d, Sn 5s and Sn 5p. A shell may have gaps between its marks, so its centre is a mean and needn't be a level. Weight in a distant band can pull a mark far out, and the centre too.", "Densities of states are of both spins, and are converged to about 5%, except beside narrow peaks and in dips. Those at the Fermi level are averaged over about 0.1 eV, so beside a steep edge they take in its tail.", "The rest of the states lies in shells that aren't named, such as most elements' outer s, or in no orbital, as between the atoms. Most metals' empty p shells aren't projected on, so their neighbours' counts and shares take in part of that weight.", "The d shell of Y is wide enough to take in part of the neighbours' states, so its weight in the filled states and at the Fermi level can be too high.", "These states are calculated without spin–orbit coupling, which would split Sn 5p."], "structure": {"cell": {"a": 4.528, "c": 22.211}, "sites": [["Y", "3a", 0, 0, 0], ["Mg", "6c", 0, 0, 0.2491], ["Rh", "6c", 0, 0, 0.1286], ["Rh", "6c", 0, 0, 0.38], ["Sn", "3b", 0, 0, 0.5]], "relaxed_in": "r²SCAN", "starting_structure": "a calculated one from the Alexandria database"}, "values": {"filled_shells": {"Y 4d": {"electrons_per_atom": 2.2, "centre_eV": -2.67, "lower_mark_eV": -4.2, "upper_mark_eV": -1.0}, "Rh 4d": {"electrons_per_atom": 8.6, "centre_eV": -2.25, "lower_mark_eV": -3.8, "upper_mark_eV": -1.0}, "Sn 5s": {"electrons_per_atom": 1.3, "centre_eV": -8.42, "lower_mark_eV": -9.4, "upper_mark_eV": -3.9}, "Sn 5p": {"electrons_per_atom": 2.9, "centre_eV": -3.92, "lower_mark_eV": -5.5, "upper_mark_eV": -1.0}}, "states_at_the_fermi_level_per_eV_per_atom": 0.25, "mean_states_per_eV_per_atom_in_ranges_from_the_fermi_level": {"−1.5 to 0 eV": 0.8, "−0.3 to 0 eV": 0.4, "0 to 0.3 eV": 0.16, "0 to 1.5 eV": 0.35}, "shares_at_the_fermi_level_percent": {"Rh 4d": 49, "Sn 5p": 14, "Y 4d": 11, "Sn 5s": 1, "the rest": 25}, "states_at_the_fermi_level_per_eV_per_atom_of_its_element": {"Y 4d": 0.21, "Rh 4d": 0.24, "Sn 5s": 0.02, "Sn 5p": 0.28}}, "ground_state": {"method": "r²SCAN", "program": "our DFT code", "energy_above_hull_meV_per_atom": 14, "magnetic_order": "none"}, "notes_on_the_results": {"notes": ["Within 1.5 eV of the Fermi level the density of states, per eV and atom and averaged over about 0.1 eV, is highest (1.95) at the lower end of that range. Within 1.5 eV of the Fermi level it is lowest (0.14) at +0.30 eV."]}, "run_times": {"this_property": ["Our DFT code, r²SCAN single point with density of states (8 atoms, 9×9×9 k-mesh, 17×17×17 k-mesh for the density of states): 22 s on 16 vCPUs (AMD EPYC)."]}}